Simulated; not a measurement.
{"material": "amorphous SiO₂/largely crystalline HfO₂ with an oxide layer of 75% Sr and 25% Ho", "family": "dipole layers between amorphous silica and largely crystalline hafnia", "design": {"dopant": "Sr", "codopant": "Ho", "share": 25}, "added_cations_1e14_per_cm2": {"Ho": 1.81, "Sr": 5.44}, "method": "Learned potentials made this structure. NEP89 quenched the two films, and PET-MAD relaxed them, and then, with every mass set to 25 u, melted the middle of the stack at 5000 K, held it at 3200 K for 4.5 ps, cooled it to 1400 K in 9 ps and then to 100 K, and relaxed it. r²SCAN in our DFT code at 500 eV (PAW, Γ point, dipole correction) then relaxed it for up to 12 steps, towards 0.12 eV/Å. Atoms tagged 0 stayed where the potentials put them, and those tagged 2 moved as one body. The undoped stacks' and crystalline oxides' values were calculated beforehand in our DFT code, with the same PAW files. A threshold shift is the vacuum step of a blank, which is the same stack with a layer of HfO₂, less this stack's. The learned potential is poor for open 4f shells, so it melted Y in place of Ho, and only the DFT relaxation tells the two apart. There Ho is trivalent, with its 4f electrons held in the core, so their levels are left out of the gap.", "check_against_measurements": "This method missed its check: for six elements, differences between mean shifts were 0.32 V off, where 0.25 was allowed and predicting no change gives 0.44. That supports a large change's direction, and not its size. The other quantities are unchecked. No measured shift was compared for Ho. Measured with Sr alone, in other stacks: the most negative of five caps of unknown dose (Kirsch et al., Applied Physics Letters, 2008), whose shifts were 0.25 to 0.6 V in size (Sivasubramani et al., VLSI Symposium 2007).", "limits": "There is no silicon channel, gate metal or fixed charge, and the layer was put at the interface by hand. The potentials have no explicit long-range electrostatics. PET-MAD's energies favour large dipoles more than r²SCAN's do, so it probably exaggerates differences between layers. The slab's free faces can set its gap. The melt's height is fixed by an assumed volume for each oxide, which the added thickness mostly repeats.", "note": "This is one small glass. Its step scatters from glass to glass by 0.6 to 1.2 V, depending on the layer, so only the mean of many is a prediction. A state's shares are as our DFT code divides it among the atoms, and another division would give other shares.", "caution": "Some of these results are doubtful; see the notes after them.", "zero_of_the_shifts": "The blank only adds HfO₂ to HfO₂, which should shift nothing, yet its vacuum step lies 0.26 ± 0.05 V from that of the stack with no layer, for an unknown cause. So the zero of these shifts is unsure by about that much, and those from the blank were mostly more negative than the measured ones.", "threshold_shift_of_all_cells_V": {"mean": -0.954, "standard_error": 0.081, "cells": 128, "mean_from_the_stack_with_no_layer": -0.689}, "r2SCAN": {"vacuum_step_hafnia_less_silica_eV": 1.187, "slab_gap_eV": 2.994, "highest_filled_state_shares": {"Si": 0.0, "O": 0.95, "Hf": 0.05, "Sr": 0.0, "Ho": 0.0}, "lowest_empty_state_shares": {"Si": 0.21, "O": 0.69, "Hf": 0.01, "Sr": 0.09, "Ho": 0.01}, "threshold_shift_V": -2.713, "largest_force_left_eV_per_angstrom": 0.104, "dopants": {"Ho": {"effective_coordination_number": 5.27, "oxygen_bond_angstrom": 2.271, "share_of_its_oxygens_on_Si": 0.3, "share_of_its_oxygens_on_Hf": 0.7}, "Sr": {"effective_coordination_number": 4.84, "oxygen_bond_angstrom": 2.546, "share_of_its_oxygens_on_Si": 0.56, "share_of_its_oxygens_on_Hf": 0.48}}, "Si_O_Si_bridges": 43, "oxygens_on_one_Si": 10, "O_O_bonds": 0}, "structure_from_the_learned_potentials": {"cell_angstrom": [10.5, 10.5, 29.0], "elements": "Si Si O O Si O Si O Si Si O O O O O O Si O O Si O O Si O O O O O Si O O O O Si O O Si Si O O Si O Si Si O O Si Si O O O O O O Si O O O O O O O Si O O Si O Si Si O O Si O O O Hf Hf O Hf Hf O Hf Hf O O O O O O Hf O O O O O O O O O Hf Hf O O O Hf Hf O O O Hf O O O O Hf O Hf O O Hf Hf O Hf Hf Hf Hf O O O O O Hf O Hf O O O O O Hf O O O Hf O O Sr Ho Sr Sr Sr O O O O Sr Ho Sr O O O", "tags": "10101111000111100010000110110000000110011110001110101001110001100001000111221222111212212211122122212112111212222121112212112121112222112121112211111111111111111", "positions_angstrom": [[0.806, 6.719, 14.271], [3.743, 7.962, 6.128], [0.31, 7.215, 12.682], [6.683, 7.696, 8.023], [9.461, 6.65, 11.97], [1.32, 7.88, 9.437], [5.813, 9.884, 12.118], [2.735, 5.649, 9.2], [7.82, 4.75, 7.181], [2.595, 2.684, 7.458], [5.491, 1.182, 6.294], [1.921, 10.333, 11.934], [4.297, 1.515, 10.333], [4.498, 0.112, 12.727], [5.858, 9.974, 10.482], [7.615, 5.301, 8.7], [2.109, 6.927, 8.438], [10.08, 1.79, 8.294], [6.366, 6.617, 10.496], [6.416, 6.373, 8.908], [4.412, 10.348, 8.256], [3.906, 3.559, 7.777], [4.159, 0.345, 6.72], [7.182, 0.0, 12.679], [6.125, 5.809, 13.007], [9.396, 4.462, 7.018], [3.114, 2.362, 12.308], [5.632, 8.285, 12.414], [6.806, 7.455, 6.411], [1.114, 6.364, 7.306], [6.284, 1.548, 8.791], [2.072, 2.208, 8.894], [2.573, 7.153, 5.276], [4.028, 4.717, 8.898], [5.128, 5.672, 8.245], [10.45, 3.763, 10.059], [10.226, 8.172, 9.529], [6.64, 1.864, 7.226], [7.368, 5.939, 6.156], [1.245, 5.191, 13.986], [0.358, 0.027, 11.494], [9.103, 5.108, 12.227], [8.448, 0.605, 13.572], [9.496, 8.738, 6.483], [3.752, 9.564, 5.828], [1.523, 3.654, 6.784], [2.989, 0.749, 12.813], [0.525, 2.413, 9.475], [4.293, 4.117, 10.397], [0.493, 5.216, 5.088], [8.109, 7.498, 12.463], [6.892, 3.44, 6.948], [10.105, 7.303, 15.157], [9.544, 8.254, 8.044], [1.056, 6.641, 5.714], [9.515, 6.991, 10.359], [10.192, 9.53, 10.416], [0.356, 1.49, 10.826], [3.296, 7.754, 7.692], [2.926, 1.389, 6.567], [8.011, 1.134, 6.828], [9.937, 0.15, 12.827], [4.437, 2.767, 11.355], [10.473, 7.84, 5.531], [5.292, 7.533, 5.796], [9.605, 1.288, 6.8], [10.063, 10.273, 6.418], [5.206, 0.538, 9.474], [0.107, 3.94, 6.08], [7.954, 8.522, 5.941], [10.096, 2.412, 5.692], [6.598, 7.006, 12.084], [2.702, 0.147, 19.314], [5.684, 9.458, 20.228], [1.846, 3.977, 22.095], [8.566, 0.476, 23.477], [9.836, 3.903, 19.78], [4.564, 7.481, 21.901], [3.319, 0.478, 23.486], [5.98, 2.227, 22.376], [8.357, 9.078, 20.044], [3.672, 7.71, 16.561], [1.597, 9.164, 18.59], [9.816, 3.98, 21.89], [0.575, 2.136, 20.262], [9.815, 0.478, 21.894], [4.615, 2.231, 23.853], [0.387, 9.223, 20.225], [4.565, 0.481, 21.898], [0.732, 5.728, 22.376], [0.828, 3.913, 18.331], [8.572, 5.373, 19.149], [0.4, 5.786, 20.24], [9.814, 7.479, 21.891], [1.845, 7.48, 22.096], [3.44, 2.48, 19.406], [9.863, 2.23, 23.851], [7.423, 9.229, 23.9], [7.422, 5.724, 23.905], [6.785, 9.144, 18.614], [5.98, 9.228, 22.378], [5.34, 0.221, 17.945], [7.124, 5.196, 16.155], [2.172, 2.228, 23.912], [6.756, 5.841, 18.06], [9.428, 0.377, 19.644], [2.77, 2.244, 16.766], [2.173, 9.228, 23.911], [0.372, 0.392, 18.094], [3.317, 7.478, 23.488], [7.094, 0.478, 22.085], [4.565, 3.985, 21.901], [1.845, 0.478, 22.098], [7.996, 7.552, 18.054], [0.732, 2.227, 22.38], [5.809, 2.251, 20.219], [1.788, 5.862, 18.572], [3.068, 5.212, 19.811], [9.864, 9.224, 23.851], [8.568, 7.474, 23.477], [1.726, 1.99, 18.554], [7.421, 2.225, 23.9], [4.57, 0.663, 19.799], [9.438, 7.345, 19.669], [0.731, 9.227, 22.379], [3.976, 3.815, 16.397], [7.095, 3.978, 22.086], [4.846, 8.878, 15.478], [2.213, 7.519, 14.685], [2.501, 9.446, 16.716], [7.091, 7.476, 22.093], [3.317, 3.978, 23.487], [9.864, 5.725, 23.848], [8.568, 3.975, 23.476], [2.987, 5.616, 16.856], [8.7, 2.324, 19.376], [4.614, 5.728, 23.862], [0.339, 7.473, 18.24], [2.172, 5.728, 23.907], [4.654, 4.099, 19.863], [5.538, 7.441, 17.603], [6.016, 5.574, 20.067], [4.616, 9.23, 23.857], [5.978, 5.725, 22.384], [8.556, 10.301, 14.945], [2.908, 7.651, 18.508], [0.273, 3.422, 12.794], [4.145, 0.403, 15.923], [3.568, 6.13, 13.178], [6.997, 2.14, 17.659], [0.558, 9.721, 15.161], [5.418, 2.373, 15.694], [8.419, 2.24, 13.499], [4.375, 4.542, 14.632], [5.326, 4.162, 17.895], [8.009, 3.631, 10.732], [6.416, 3.883, 14.259], [7.751, 7.746, 15.361], [5.807, 2.974, 12.144], [8.058, 0.081, 18.118], [2.505, 0.712, 14.324]]}, "structure_after_r2SCAN": {"cell_angstrom": [10.5, 10.5, 29.0], "elements": "Si Si O O Si O Si O Si Si O O O O O O Si O O Si O O Si O O O O O Si O O O O Si O O Si Si O O Si O Si Si O O Si Si O O O O O O Si O O O O O O O Si O O Si O Si Si O O Si O O O Hf Hf O Hf Hf O Hf Hf O O O O O O Hf O O O O O O O O O Hf Hf O O O Hf Hf O O O Hf O O O O Hf O Hf O O Hf Hf O Hf Hf Hf Hf O O O O O Hf O Hf O O O O O Hf O O O Hf O O Sr Ho Sr Sr Sr O O O O Sr Ho Sr O O O", "tags": "10101111000111100010000110110000000110011110001110101001110001100001000111221222111212212211122122212112111212222121112212112121112222112121112211111111111111111", "positions_angstrom": [[0.818, 6.738, 14.144], [3.743, 7.962, 6.128], [0.336, 7.209, 12.556], [6.683, 7.696, 8.023], [9.472, 6.606, 11.91], [1.32, 7.874, 9.438], [5.799, 9.87, 12.077], [2.739, 5.653, 9.192], [7.82, 4.75, 7.181], [2.595, 2.684, 7.458], [5.491, 1.182, 6.294], [1.942, 10.339, 11.687], [4.285, 1.526, 10.289], [4.473, 0.102, 12.664], [5.827, 9.942, 10.44], [7.615, 5.301, 8.7], [2.109, 6.927, 8.438], [10.08, 1.79, 8.294], [6.33, 6.656, 10.476], [6.416, 6.373, 8.908], [4.412, 10.348, 8.256], [3.906, 3.559, 7.777], [4.159, 0.345, 6.72], [7.18, 0.017, 12.55], [6.117, 5.791, 12.955], [9.396, 4.462, 7.018], [3.086, 2.34, 12.242], [5.66, 8.283, 12.402], [6.806, 7.455, 6.411], [1.114, 6.364, 7.306], [6.284, 1.548, 8.791], [2.072, 2.208, 8.894], [2.573, 7.153, 5.276], [4.028, 4.717, 8.898], [5.128, 5.672, 8.245], [10.505, 3.824, 10.0], [10.221, 8.162, 9.517], [6.64, 1.864, 7.226], [7.368, 5.939, 6.156], [1.246, 5.205, 13.88], [0.349, 0.028, 11.395], [9.142, 5.07, 12.19], [8.464, 0.596, 13.422], [9.496, 8.738, 6.483], [3.752, 9.564, 5.828], [1.523, 3.654, 6.784], [2.944, 0.707, 12.677], [0.527, 2.447, 9.463], [4.27, 4.124, 10.396], [0.493, 5.216, 5.088], [8.126, 7.458, 12.423], [6.892, 3.44, 6.948], [10.115, 7.323, 15.019], [9.544, 8.254, 8.044], [1.056, 6.641, 5.714], [9.49, 6.98, 10.309], [10.162, 9.563, 10.308], [0.261, 1.528, 10.804], [3.296, 7.754, 7.692], [2.926, 1.389, 6.567], [8.011, 1.134, 6.828], [9.951, 0.057, 12.74], [4.42, 2.76, 11.329], [10.473, 7.84, 5.531], [5.292, 7.533, 5.796], [9.605, 1.288, 6.8], [10.063, 10.273, 6.418], [5.203, 0.537, 9.465], [0.107, 3.94, 6.08], [7.954, 8.522, 5.941], [10.096, 2.412, 5.692], [6.606, 6.995, 12.06], [2.498, 0.087, 19.125], [5.493, 9.372, 19.952], [1.648, 3.885, 21.818], [8.367, 0.384, 23.2], [9.669, 3.811, 19.513], [4.366, 7.39, 21.625], [3.12, 0.386, 23.21], [5.781, 2.136, 22.099], [8.17, 9.0, 19.79], [3.547, 7.664, 16.34], [1.465, 9.075, 18.377], [9.618, 3.888, 21.614], [0.419, 2.056, 19.965], [9.617, 0.387, 21.618], [4.416, 2.14, 23.576], [0.188, 9.133, 19.95], [4.366, 0.39, 21.622], [0.534, 5.636, 22.1], [0.636, 3.824, 18.028], [8.386, 5.272, 18.9], [0.216, 5.694, 19.954], [9.615, 7.388, 21.615], [1.647, 7.388, 21.82], [3.315, 2.395, 18.968], [9.665, 2.139, 23.574], [7.225, 9.137, 23.624], [7.224, 5.632, 23.629], [6.609, 9.056, 18.365], [5.781, 9.136, 22.102], [5.163, 0.134, 17.685], [7.043, 5.114, 15.942], [1.974, 2.137, 23.635], [6.592, 5.75, 17.863], [9.26, 0.275, 19.38], [2.528, 2.184, 16.428], [1.975, 9.137, 23.634], [0.22, 0.273, 17.781], [3.119, 7.387, 23.212], [6.896, 0.386, 21.808], [4.366, 3.894, 21.624], [1.646, 0.387, 21.822], [7.855, 7.46, 17.813], [0.534, 2.136, 22.103], [5.618, 2.166, 19.938], [1.602, 5.773, 18.293], [2.856, 5.083, 19.527], [9.666, 9.133, 23.574], [8.37, 7.383, 23.201], [1.541, 1.904, 18.254], [7.223, 2.134, 23.623], [4.382, 0.576, 19.539], [9.283, 7.274, 19.416], [0.533, 9.136, 22.103], [3.772, 3.741, 16.164], [6.897, 3.886, 21.809], [4.738, 8.835, 15.257], [2.235, 7.501, 14.531], [2.431, 9.415, 16.537], [6.893, 7.384, 21.816], [3.119, 3.886, 23.211], [9.665, 5.634, 23.571], [8.369, 3.884, 23.199], [2.815, 5.541, 16.596], [8.536, 2.223, 19.134], [4.416, 5.637, 23.586], [0.186, 7.405, 17.983], [1.973, 5.637, 23.631], [4.457, 4.004, 19.597], [5.409, 7.368, 17.365], [5.818, 5.481, 19.799], [4.418, 9.139, 23.58], [5.779, 5.634, 22.107], [8.506, 10.371, 14.83], [2.75, 7.551, 18.268], [0.342, 3.378, 12.836], [4.025, 0.33, 15.721], [3.545, 6.126, 12.983], [6.804, 2.058, 17.488], [0.413, 9.778, 15.154], [5.253, 2.32, 15.489], [8.497, 2.216, 13.224], [4.266, 4.506, 14.424], [5.153, 4.125, 17.621], [8.058, 3.416, 10.9], [6.299, 3.886, 14.218], [7.734, 7.616, 15.253], [5.802, 2.938, 12.088], [7.891, -0.01, 17.855], [2.356, 0.624, 14.137]]}, "notes_on_the_results": {"known_limit": "Where our DFT code holds a lanthanide's 4f shell in the core, it uses pslibrary's PAW files with an added f projector. That projector was set by agreement with VASP, so a repeat in VASP isn't wholly independent. "}, "run_times": ["melt and quench of 2 cells with the learned potential PET-MAD, 64 runs (161 atoms): 2,515 to 6,656 s each on 4 vCPUs (AMD EPYC, Intel Xeon).", "r²SCAN relaxation in our DFT code, 128 runs (161 atoms): 128 to 1,848 s each on 16 vCPUs (AMD EPYC, Intel Xeon).", "HSE06 single point in our DFT code, 4 runs (161 atoms): 502 to 836 s each on 16 vCPUs (AMD EPYC, Intel Xeon)."]}